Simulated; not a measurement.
{"pair": "Ga–I", "atomic_numbers": [31, 53], "series": ["Short-range repulsion between Ga and another atom", "Short-range repulsion between I and another atom"], "about": "The energy of two neutral atoms as they're pushed together, over that of the separate atoms in the same method. It sets how an ion scatters and slows in plasma etching, sputtering and implantation. Each value is that of the lowest electronic state found with the nuclei at rest. A real collision can be too fast to stay in that state, and can eject electrons, and in a solid the neighbours change the last few eV.", "method": "All-electron calculations in PySCF, spin-unrestricted, with scalar relativity (spin-free X2C), Gaussian nuclei, density fitting and no spin–orbit coupling. The basis is Dyall's uncontracted all-electron triple-zeta one, to which we added even-tempered diffuse functions, and d and f functions in its gaps. It has no counterpoise correction. Of the functionals, r²SCAN is the main one, and only ωB97M-V has a term for dispersion.", "search": "At each distance r²SCAN searched the spins and the numbers of filled σ, π, δ and φ orbitals, in the like double-zeta basis, with real orbitals and the symmetry C2v. It moved one electron at a time, tried the neighbouring distances' configurations and orbitals, and tried opposite spins on the two atoms. The other methods ranked up to twelve of its configurations within 2 eV of its lowest, in that basis. Its own lowest few and each of theirs were then run in the triple-zeta basis, where each method gives its lowest. They all start from r²SCAN's orbitals, so they can miss a state that it puts higher or lacks, as where Hartree–Fock would part the two spins further, or slide into another of the same symmetry. No solution's stability was tested, so one may be a saddle point, and too high. For each free atom, up to eight within 2 eV were run in every method. A d-block atom was also run from every high-spin filling of its s and d orbitals, and of their hybrids. Under about 100 eV, Hartree–Fock then made a like search of its own for the pair, and gives the lower of its two results. MP2 and CCSD(T) weren't run on that search's states.", "correlated_methods": "CCSD(T) is unrestricted MP2 in the triple-zeta basis, plus the difference between CCSD(T) and MP2 in the double-zeta one, without its highest empty orbitals. For the pair it's the lowest over the configurations that are lowest in r²SCAN, ωB97M-V or MP2. A run with an amplitude over 0.6 has broken down, and isn't counted, for the pair or for an atom. CCSD(T) also needs the same Hartree–Fock determinant in both bases. So under 100 eV it isn't given where a jump in the difference between their MP2 correlation energies suggests otherwise, as at about 0.2% of points. MP2 and CCSD(T) correlate the outer 30 of the 84 electrons, and are given only at distances where a gap still lies between those and the rest. In MP2 tests of four heavy pairs that freeze shallow shells, that raised the repulsion by up to 4% at 20 to 110 eV, and by up to 16% at a few eV.", "formulas": "ZBL, Kr–C and Molière aren't calculations of this pair. They're the general screened Coulomb formulas that simulators of sputtering and implantation use, with the last two on Firsov's screening length, as in SDTrimSP's manual (Mutzke et al., report IPP 2019-02).", "numerical_checks": "A sample of 89 pairs was searched again, about twice as widely. Atoms with open d shells are the hardest to search, and there is one such atom in 39 of those pairs, and two in 14. Of the sample's 1845 distances, the second search was over 0.05 eV lower at 5 (at worst by 0.08 eV, for Mg–La at 2.2 Å, or 4% of its energy of 2.11 eV), and the first at 4 (at worst by 0.12 eV, for Br–Zr at 2 Å, or 7.1% of its energy of -1.67 eV). At 24 test geometries of 12 pairs, a much finer grid, exact integrals on the same density, and dropping fewer nearly dependent functions each moved r²SCAN's repulsion by at most 0.004 eV, and at most 0.7%.", "lab_check": "This sort of pair hasn't been checked against measurements, which we have only for pairs of noble gases. Pairs of noble gases missed our check against 26 curves of 14 pairs, which were fitted to the scattering of fast beams between 1954 and 1974, and mostly come from one review (Leonas, Sov. Phys. Usp. 15, 266 (1973)). At the middles of those curves, from 0.4 to 78 eV, r²SCAN's closest approach is off by a mean 5.4% (the mark was 5%, the signed mean is +3.7% and the worst 13%), CCSD(T)'s by 5.4% and the ZBL formula's by 9.7%. In its changes between pairs, of a mean 0.61 Å, r²SCAN is off by 21% (the mark was a third), with the right sign in 219 of the 222 over 0.1 Å.", "free_atoms_in_r²SCAN": {"Ga": {"spin": 1, "highest_filled_level_eV": -3.18}, "I": {"spin": 1, "highest_filled_level_eV": -7.0}}, "energies_eV": [{"distance_Å": 0.3, "r²SCAN": 9842.7, "LDA": 9816.9, "PBE0": 9836.5, "ωB97M-V": 9842.2, "Hartree–Fock": 9855.0, "ZBL": 10159.4, "Kr–C": 9693.5, "Molière": 10263.1}, {"distance_Å": 0.35, "r²SCAN": 6639.2, "LDA": 6617.6, "PBE0": 6634.8, "ωB97M-V": 6639.8, "Hartree–Fock": 6652.1, "ZBL": 6813.2, "Kr–C": 6495.9, "Molière": 7191.3}, {"distance_Å": 0.4, "r²SCAN": 4681.7, "LDA": 4664.7, "PBE0": 4679.3, "ωB97M-V": 4683.5, "Hartree–Fock": 4695.8, "ZBL": 4728.7, "Kr–C": 4494.3, "Molière": 5197.1}, {"distance_Å": 0.45, "r²SCAN": 3299.5, "LDA": 3286.3, "PBE0": 3297.3, "ωB97M-V": 3301.1, "Hartree–Fock": 3308.1, "ZBL": 3373.4, "Kr–C": 3190.5, "Molière": 3839.5}, {"distance_Å": 0.5, "r²SCAN": 2366.4, "LDA": 2356.1, "PBE0": 2365.0, "ωB97M-V": 2368.2, "Hartree–Fock": 2373.5, "ZBL": 2460.9, "Kr–C": 2313.9, "Molière": 2882.9}, {"distance_Å": 0.6, "r²SCAN": 1317.6, "LDA": 1309.5, "PBE0": 1317.0, "ωB97M-V": 1319.5, "Hartree–Fock": 1325.7, "ZBL": 1380.0, "Kr–C": 1281.2, "Molière": 1682.0}, {"distance_Å": 0.7, "r²SCAN": 784.9, "LDA": 778.4, "PBE0": 784.6, "ωB97M-V": 786.5, "Hartree–Fock": 792.6, "MP2": 787.1, "CCSD(T)": 788.2, "ZBL": 815.5, "Kr–C": 747.8, "Molière": 1012.8}, {"distance_Å": 0.8, "r²SCAN": 477.1, "LDA": 472.0, "PBE0": 477.2, "ωB97M-V": 478.6, "Hartree–Fock": 483.9, "MP2": 478.2, "CCSD(T)": 479.5, "ZBL": 501.1, "Kr–C": 453.8, "Molière": 623.3}, {"distance_Å": 0.9, "r²SCAN": 290.7, "LDA": 286.7, "PBE0": 290.9, "ωB97M-V": 291.9, "Hartree–Fock": 295.9, "MP2": 290.8, "CCSD(T)": 291.9, "ZBL": 317.4, "Kr–C": 283.4, "Molière": 389.9}, {"distance_Å": 1.0, "r²SCAN": 180.1, "LDA": 176.9, "PBE0": 180.3, "ωB97M-V": 181.1, "Hartree–Fock": 184.1, "MP2": 179.7, "CCSD(T)": 180.7, "ZBL": 206.2, "Kr–C": 180.8, "Molière": 246.9}, {"distance_Å": 1.1, "r²SCAN": 114.5, "LDA": 111.9, "PBE0": 114.7, "ωB97M-V": 115.3, "Hartree–Fock": 117.7, "MP2": 113.8, "CCSD(T)": 114.7, "ZBL": 137.0, "Kr–C": 117.2, "Molière": 158.0}, {"distance_Å": 1.2, "r²SCAN": 74.32, "LDA": 72.13, "PBE0": 74.58, "ωB97M-V": 75.0, "Hartree–Fock": 77.22, "MP2": 73.66, "CCSD(T)": 74.47, "ZBL": 92.73, "Kr–C": 76.98, "Molière": 101.9}, {"distance_Å": 1.3, "r²SCAN": 48.79, "LDA": 46.86, "PBE0": 49.02, "ωB97M-V": 49.34, "Hartree–Fock": 51.49, "MP2": 48.13, "CCSD(T)": 48.91, "ZBL": 63.9, "Kr–C": 51.04, "Molière": 66.21}, {"distance_Å": 1.4, "r²SCAN": 31.92, "LDA": 30.2, "PBE0": 32.13, "ωB97M-V": 32.37, "Hartree–Fock": 34.46, "MP2": 31.3, "CCSD(T)": 32.04, "ZBL": 44.75, "Kr–C": 34.1, "Molière": 43.27}, {"distance_Å": 1.5, "r²SCAN": 20.48, "LDA": 18.94, "PBE0": 20.67, "ωB97M-V": 20.85, "Hartree–Fock": 22.85, "MP2": 19.91, "CCSD(T)": 20.6, "ZBL": 31.81, "Kr–C": 22.93, "Molière": 28.43}, {"distance_Å": 1.6, "r²SCAN": 12.61, "LDA": 11.24, "PBE0": 12.77, "ωB97M-V": 12.91, "Hartree–Fock": 14.8, "MP2": 12.11, "CCSD(T)": 12.73, "ZBL": 22.91, "Kr–C": 15.5, "Molière": 18.76}, {"distance_Å": 1.8, "r²SCAN": 3.393, "LDA": 2.311, "PBE0": 3.53, "ωB97M-V": 3.622, "Hartree–Fock": 5.231, "MP2": 3.032, "CCSD(T)": 3.521, "ZBL": 12.32, "Kr–C": 7.174, "Molière": 8.258}, {"distance_Å": 2.0, "r²SCAN": -0.965, "LDA": -1.842, "PBE0": -0.854, "ωB97M-V": -0.773, "Hartree–Fock": 0.598, "MP2": -1.209, "CCSD(T)": -0.831, "ZBL": 6.888, "Kr–C": 3.365, "Molière": 3.681}, {"distance_Å": 2.2, "r²SCAN": -2.921, "LDA": -3.665, "PBE0": -2.833, "ωB97M-V": -2.746, "Hartree–Fock": -1.544, "MP2": -3.082, "CCSD(T)": -2.782, "ZBL": 3.973, "Kr–C": 1.595, "Molière": 1.658}], "closest_approach": {"about": "The turning point of a head-on collision with that energy in the centre-of-mass frame, by interpolating each method's energies.", "values": [{"energy_eV": 1, "distance_Å": {"r²SCAN": 1.89, "LDA": 1.848, "PBE0": 1.896, "ωB97M-V": 1.9, "Hartree–Fock": 1.975, "MP2": 1.877, "CCSD(T)": 1.896, "ZBL": 2.739, "Kr–C": 2.326, "Molière": 2.328}, "formulas'_errors_in_%_of_r²SCAN's_distance": {"ZBL": 44.9, "Kr–C": 23.1, "Molière": 23.1}, "of_the_methods_but_Hartree–Fock": {"spread_in_%_of_r²SCAN's_distance": 2.7, "against_ZBL": "all stop the atoms closer together"}}, {"energy_eV": 3, "distance_Å": {"r²SCAN": 1.813, "LDA": 1.777, "PBE0": 1.818, "ωB97M-V": 1.821, "Hartree–Fock": 1.878, "MP2": 1.801, "CCSD(T)": 1.817, "ZBL": 2.306, "Kr–C": 2.031, "Molière": 2.051}, "formulas'_errors_in_%_of_r²SCAN's_distance": {"ZBL": 27.2, "Kr–C": 12.0, "Molière": 13.1}, "of_the_methods_but_Hartree–Fock": {"spread_in_%_of_r²SCAN's_distance": 2.4, "against_ZBL": "all stop the atoms closer together"}}, {"energy_eV": 10, "distance_Å": {"r²SCAN": 1.643, "LDA": 1.62, "PBE0": 1.646, "ωB97M-V": 1.648, "Hartree–Fock": 1.682, "MP2": 1.635, "CCSD(T)": 1.645, "ZBL": 1.87, "Kr–C": 1.713, "Molière": 1.753}, "formulas'_errors_in_%_of_r²SCAN's_distance": {"ZBL": 13.8, "Kr–C": 4.3, "Molière": 6.7}, "of_the_methods_but_Hartree–Fock": {"spread_in_%_of_r²SCAN's_distance": 1.7, "against_ZBL": "all stop the atoms closer together"}}, {"energy_eV": 30, "distance_Å": {"r²SCAN": 1.414, "LDA": 1.401, "PBE0": 1.416, "ωB97M-V": 1.418, "Hartree–Fock": 1.434, "MP2": 1.41, "CCSD(T)": 1.415, "ZBL": 1.518, "Kr–C": 1.432, "Molière": 1.487}, "formulas'_errors_in_%_of_r²SCAN's_distance": {"ZBL": 7.3, "Kr–C": 1.3, "Molière": 5.1}, "of_the_methods_but_Hartree–Fock": {"spread_in_%_of_r²SCAN's_distance": 1.1, "against_ZBL": "all stop the atoms closer together"}}, {"energy_eV": 100, "distance_Å": {"r²SCAN": 1.131, "LDA": 1.125, "PBE0": 1.131, "ωB97M-V": 1.133, "Hartree–Fock": 1.138, "MP2": 1.129, "CCSD(T)": 1.131, "ZBL": 1.18, "Kr–C": 1.138, "Molière": 1.204}, "formulas'_errors_in_%_of_r²SCAN's_distance": {"ZBL": 4.4, "Kr–C": 0.6, "Molière": 6.5}, "of_the_methods_but_Hartree–Fock": {"spread_in_%_of_r²SCAN's_distance": 0.7, "against_ZBL": "all stop the atoms closer together"}}, {"energy_eV": 300, "distance_Å": {"r²SCAN": 0.894, "LDA": 0.891, "PBE0": 0.894, "ωB97M-V": 0.894, "Hartree–Fock": 0.897, "MP2": 0.894, "CCSD(T)": 0.894, "ZBL": 0.913, "Kr–C": 0.888, "Molière": 0.957}, "formulas'_errors_in_%_of_r²SCAN's_distance": {"ZBL": 2.2, "Kr–C": -0.7, "Molière": 7.1}, "of_the_methods_but_Hartree–Fock": {"spread_in_%_of_r²SCAN's_distance": 0.4, "against_ZBL": "all stop the atoms closer together"}}, {"energy_eV": 1000, "distance_Å": {"r²SCAN": 0.652, "LDA": 0.651, "PBE0": 0.652, "ωB97M-V": 0.653, "Hartree–Fock": 0.654, "ZBL": 0.66, "Kr–C": 0.645, "Molière": 0.703}, "formulas'_errors_in_%_of_r²SCAN's_distance": {"ZBL": 1.2, "Kr–C": -1.1, "Molière": 7.7}, "of_the_methods_but_Hartree–Fock": {"spread_in_%_of_r²SCAN's_distance": 0.3, "against_ZBL": "all stop the atoms closer together"}}, {"energy_eV": 3000, "distance_Å": {"r²SCAN": 0.464, "LDA": 0.4634, "PBE0": 0.4639, "ωB97M-V": 0.4641, "Hartree–Fock": 0.4644, "ZBL": 0.4682, "Kr–C": 0.4593, "Molière": 0.4929}, "formulas'_errors_in_%_of_r²SCAN's_distance": {"ZBL": 0.9, "Kr–C": -1.0, "Molière": 6.2}, "of_the_methods_but_Hartree–Fock": {"spread_in_%_of_r²SCAN's_distance": 0.1, "against_ZBL": "all stop the atoms closer together"}}]}, "momentum_transfer_cross_section": {"about": "The classical scattering integral of 1 − cos θ over the impact area, at that energy in the centre-of-mass frame, by our own quadrature. A calculated curve counts only where it's positive, so the pair's attraction is left out. The nuclear stopping is the energy that the moving atom loses to one at rest, integrated over the impact area, and so is that area times half its loss in a head-on collision. It's for the elements' mean masses, and leaves out electronic stopping.", "values": [{"energy_eV": 100, "area_Å²": {"r²SCAN": 4.67, "LDA": 4.62, "PBE0": 4.68, "ωB97M-V": 4.69, "Hartree–Fock": 4.74, "MP2": 4.65, "CCSD(T)": 4.67, "ZBL": 5.09, "Kr–C": 4.68, "Molière": 5.18}, "formulas'_errors_in_%_of_r²SCAN's_area": {"ZBL": 8.9, "Kr–C": 0.2, "Molière": 10.8}, "nuclear_stopping": {"Ga on I": {"energy_in_the_laboratory_eV": 155, "eV_Å²": {"r²SCAN": 331.0, "ZBL": 361.0}}, "I on Ga": {"energy_in_the_laboratory_eV": 282, "eV_Å²": {"r²SCAN": 603.0, "ZBL": 657.0}}}}, {"energy_eV": 300, "area_Å²": {"r²SCAN": 2.95, "LDA": 2.93, "PBE0": 2.95, "ωB97M-V": 2.96, "Hartree–Fock": 2.98, "MP2": 2.95, "CCSD(T)": 2.96, "ZBL": 3.11, "Kr–C": 2.94, "Molière": 3.37}, "formulas'_errors_in_%_of_r²SCAN's_area": {"ZBL": 5.4, "Kr–C": -0.6, "Molière": 14.1}, "nuclear_stopping": {"Ga on I": {"energy_in_the_laboratory_eV": 465, "eV_Å²": {"r²SCAN": 628.0, "ZBL": 662.0}}, "I on Ga": {"energy_in_the_laboratory_eV": 846, "eV_Å²": {"r²SCAN": 1140.0, "ZBL": 1210.0}}}}, {"energy_eV": 1000, "area_Å²": {"r²SCAN": 1.65, "LDA": 1.65, "PBE0": 1.65, "ωB97M-V": 1.66, "Hartree–Fock": 1.66, "ZBL": 1.69, "Kr–C": 1.61, "Molière": 1.9}, "formulas'_errors_in_%_of_r²SCAN's_area": {"ZBL": 2.1, "Kr–C": -2.7, "Molière": 15.1}, "nuclear_stopping": {"Ga on I": {"energy_in_the_laboratory_eV": 1549, "eV_Å²": {"r²SCAN": 1170.0, "ZBL": 1200.0}}, "I on Ga": {"energy_in_the_laboratory_eV": 2820, "eV_Å²": {"r²SCAN": 2140.0, "ZBL": 2180.0}}}}, {"energy_eV": 3000, "area_Å²": {"r²SCAN": 0.866, "LDA": 0.863, "PBE0": 0.866, "ωB97M-V": 0.867, "Hartree–Fock": 0.868, "ZBL": 0.886, "Kr–C": 0.85, "Molière": 1.0}, "formulas'_errors_in_%_of_r²SCAN's_area": {"ZBL": 2.3, "Kr–C": -1.8, "Molière": 15.5}, "nuclear_stopping": {"Ga on I": {"energy_in_the_laboratory_eV": 4648, "eV_Å²": {"r²SCAN": 1840.0, "ZBL": 1890.0}}, "I on Ga": {"energy_in_the_laboratory_eV": 8460, "eV_Å²": {"r²SCAN": 3350.0, "ZBL": 3430.0}}}}]}, "electronic_states": {"about": "In r²SCAN. The screening is the energy as a share of the bare nuclei's repulsion. The spin is the excess of electrons with one spin over those with the other, or 2S. Where S² is well over S(S + 1), the determinant mixes several spin states, and its spin needn't be the true ground state's. Other methods' spins are given where their lowest configuration's differs. A dipole is positive if the second atom's end is. The next configuration's energy is over the lowest's, and is given only where one that was run lies within 1 eV. It has to differ in its numbers of σ, π, δ or φ electrons, or of doubly filled orbitals.", "values": [{"distance_Å": 0.3, "screening": 0.125, "electrons": "32 σ, 36 π, 12 δ, 4 φ", "spin": 0, "S²": 0.0, "highest_filled_level_eV": -3.16, "dipole_D": -1.77, "starts_tried": 12}, {"distance_Å": 0.35, "screening": 0.0982, "electrons": "32 σ, 36 π, 12 δ, 4 φ", "spin": 0, "S²": 0.0, "highest_filled_level_eV": -4.42, "dipole_D": -1.57, "starts_tried": 8}, {"distance_Å": 0.4, "screening": 0.0792, "electrons": "32 σ, 36 π, 13 δ, 3 φ", "spin": 2, "S²": 2.0, "highest_filled_level_eV": -1.61, "dipole_D": -0.67, "starts_tried": 22}, {"distance_Å": 0.45, "screening": 0.0628, "electrons": "33 σ, 36 π, 13 δ, 2 φ", "spin": 4, "S²": 6.01, "highest_filled_level_eV": -2.75, "dipole_D": -0.96, "next_configuration_eV": 0.96, "starts_tried": 29}, {"distance_Å": 0.5, "screening": 0.05, "electrons": "33 σ, 36 π, 14 δ, 1 φ", "spin": 4, "S²": 6.0, "highest_filled_level_eV": -2.52, "dipole_D": -0.91, "next_configuration_eV": 0.74, "starts_tried": 29}, {"distance_Å": 0.6, "screening": 0.0334, "electrons": "34 σ, 36 π, 14 δ", "spin": 0, "S²": 1.01, "highest_filled_level_eV": -2.51, "dipole_D": -4.25, "spin_in_other_methods": {"LDA": 2, "PBE0": 2, "ωB97M-V": 2, "Hartree–Fock": 2}, "next_configuration_eV": 0.05, "starts_tried": 25}, {"distance_Å": 0.7, "screening": 0.0232, "electrons": "36 σ, 36 π, 12 δ", "spin": 0, "S²": 0.0, "highest_filled_level_eV": -2.33, "dipole_D": 0.42, "next_configuration_eV": 0.02, "starts_tried": 17}, {"distance_Å": 0.8, "screening": 0.0161, "electrons": "36 σ, 36 π, 12 δ", "spin": 0, "S²": 0.0, "highest_filled_level_eV": -2.37, "dipole_D": 0.26, "next_configuration_eV": 0.43, "starts_tried": 14}, {"distance_Å": 0.9, "screening": 0.0111, "electrons": "36 σ, 36 π, 12 δ", "spin": 0, "S²": 0.0, "highest_filled_level_eV": -2.69, "dipole_D": 1.22, "next_configuration_eV": 0.8, "starts_tried": 12}, {"distance_Å": 1.0, "screening": 0.00761, "electrons": "36 σ, 36 π, 12 δ", "spin": 0, "S²": 0.0, "highest_filled_level_eV": -3.05, "dipole_D": 2.2, "starts_tried": 12}, {"distance_Å": 1.1, "screening": 0.00532, "electrons": "36 σ, 36 π, 12 δ", "spin": 0, "S²": 0.0, "highest_filled_level_eV": -3.36, "dipole_D": 2.79, "starts_tried": 8}, {"distance_Å": 1.2, "screening": 0.00377, "electrons": "36 σ, 36 π, 12 δ", "spin": 0, "S²": 0.0, "highest_filled_level_eV": -3.63, "dipole_D": 3.08, "starts_tried": 8}, {"distance_Å": 1.3, "screening": 0.00268, "electrons": "36 σ, 36 π, 12 δ", "spin": 0, "S²": 0.0, "highest_filled_level_eV": -3.87, "dipole_D": 3.19, "starts_tried": 8}, {"distance_Å": 1.4, "screening": 0.00189, "electrons": "36 σ, 36 π, 12 δ", "spin": 0, "S²": 0.0, "highest_filled_level_eV": -4.09, "dipole_D": 3.2, "starts_tried": 7}, {"distance_Å": 1.5, "screening": 0.0013, "electrons": "36 σ, 36 π, 12 δ", "spin": 0, "S²": 0.0, "highest_filled_level_eV": -4.3, "dipole_D": 3.11, "starts_tried": 7}, {"distance_Å": 1.6, "screening": 0.000853, "electrons": "36 σ, 36 π, 12 δ", "spin": 0, "S²": 0.0, "highest_filled_level_eV": -4.51, "dipole_D": 2.94, "starts_tried": 7}, {"distance_Å": 1.8, "screening": 0.000258, "electrons": "36 σ, 36 π, 12 δ", "spin": 0, "S²": 0.0, "highest_filled_level_eV": -4.95, "dipole_D": 2.29, "starts_tried": 7}, {"distance_Å": 2.0, "screening": -8.15e-05, "electrons": "36 σ, 36 π, 12 δ", "spin": 0, "S²": 0.0, "highest_filled_level_eV": -5.41, "dipole_D": 1.31, "starts_tried": 7}, {"distance_Å": 2.2, "screening": -0.000272, "electrons": "36 σ, 36 π, 12 δ", "spin": 0, "S²": 0.0, "highest_filled_level_eV": -5.85, "dipole_D": 0.11, "starts_tried": 7}]}, "convergence_with_the_basis": [{"distance_Å": 0.45, "r²SCAN_eV": {"double_zeta": 3345.0, "triple_zeta": 3299.5, "quadruple_zeta": 3288.4}, "triple_over_quadruple_in_%": 0.3}, {"distance_Å": 0.9, "r²SCAN_eV": {"double_zeta": 294.1, "triple_zeta": 290.7, "quadruple_zeta": 290.0}, "triple_over_quadruple_in_%": 0.2}, {"distance_Å": 1.4, "r²SCAN_eV": {"double_zeta": 32.15, "triple_zeta": 31.92, "quadruple_zeta": 31.73}, "triple_over_quadruple_in_%": 0.6}, {"distance_Å": 1.8, "r²SCAN_eV": {"double_zeta": 3.445, "triple_zeta": 3.393, "quadruple_zeta": 3.359}, "triple_over_quadruple_in_%": 1.0}], "against_VASP": {"about": "How close VASP's PAW files can come. These are other runs than those above: r²SCAN without spin and with Fermi smearing of 0.3 eV, for the pair and its atoms, so that both codes treat spin and occupations alike. The values are free energies. VASP had its PBE-made files, a cubic box of 11 Å and the stated cutoff. Its error is against PySCF with all electrons, and includes those of its frozen cores, its overlapping spheres, its cutoff and its box, and that of PySCF's basis. The box's reached 3.5% in tests with Cs, at 3 eV. VASP's error is given as a percentage only where the all-electron repulsion is over 3 eV. A null is a run that didn't converge or finish, as VASP's may not where its spheres overlap far.", "values": [{"distance_Å": 1.0, "all_electrons_eV": 180.7, "VASP_eV": {"Ga and I at 400 eV": 120.5, "Ga_d and I at 400 eV": 99.2, "Ga_sv_GW and I_sv_GW at 900 eV": 180.2}, "error_in_%": {"Ga and I at 400 eV": -33.3, "Ga_d and I at 400 eV": -45.1, "Ga_sv_GW and I_sv_GW at 900 eV": -0.3}}, {"distance_Å": 1.1, "all_electrons_eV": 115.0, "VASP_eV": {"Ga and I at 400 eV": 93.33, "Ga_d and I at 400 eV": 71.94, "Ga_sv_GW and I_sv_GW at 900 eV": 113.3}, "error_in_%": {"Ga and I at 400 eV": -18.9, "Ga_d and I at 400 eV": -37.5, "Ga_sv_GW and I_sv_GW at 900 eV": -1.5}}, {"distance_Å": 1.2, "all_electrons_eV": 74.93, "VASP_eV": {"Ga and I at 400 eV": 70.55, "Ga_d and I at 400 eV": 53.66, "Ga_sv_GW and I_sv_GW at 900 eV": 74.86}, "error_in_%": {"Ga and I at 400 eV": -5.8, "Ga_d and I at 400 eV": -28.4, "Ga_sv_GW and I_sv_GW at 900 eV": -0.1}}, {"distance_Å": 1.3, "all_electrons_eV": 49.4, "VASP_eV": {"Ga and I at 400 eV": 51.56, "Ga_d and I at 400 eV": 39.91, "Ga_sv_GW and I_sv_GW at 900 eV": 49.97}, "error_in_%": {"Ga and I at 400 eV": 4.4, "Ga_d and I at 400 eV": -19.2, "Ga_sv_GW and I_sv_GW at 900 eV": 1.2}}, {"distance_Å": 1.4, "all_electrons_eV": 32.53, "VASP_eV": {"Ga and I at 400 eV": 36.14, "Ga_d and I at 400 eV": 28.85, "Ga_sv_GW and I_sv_GW at 900 eV": 32.9}, "error_in_%": {"Ga and I at 400 eV": 11.1, "Ga_d and I at 400 eV": -11.3, "Ga_sv_GW and I_sv_GW at 900 eV": 1.1}}, {"distance_Å": 1.5, "all_electrons_eV": 21.09, "VASP_eV": {"Ga and I at 400 eV": 24.17, "Ga_d and I at 400 eV": 19.96, "Ga_sv_GW and I_sv_GW at 900 eV": 21.2}, "error_in_%": {"Ga and I at 400 eV": 14.6, "Ga_d and I at 400 eV": -5.4, "Ga_sv_GW and I_sv_GW at 900 eV": 0.5}}, {"distance_Å": 1.6, "all_electrons_eV": 13.23, "VASP_eV": {"Ga and I at 400 eV": 15.29, "Ga_d and I at 400 eV": 13.03, "Ga_sv_GW and I_sv_GW at 900 eV": 13.22}, "error_in_%": {"Ga and I at 400 eV": 15.6, "Ga_d and I at 400 eV": -1.5, "Ga_sv_GW and I_sv_GW at 900 eV": -0.1}}, {"distance_Å": 1.8, "all_electrons_eV": 4.017, "VASP_eV": {"Ga and I at 400 eV": 4.67, "Ga_d and I at 400 eV": 4.083, "Ga_sv_GW and I_sv_GW at 900 eV": 3.985}, "error_in_%": {"Ga and I at 400 eV": 16.3, "Ga_d and I at 400 eV": 1.7, "Ga_sv_GW and I_sv_GW at 900 eV": -0.8}}, {"distance_Å": 2.0, "all_electrons_eV": -0.339, "VASP_eV": {"Ga and I at 400 eV": -0.169, "Ga_d and I at 400 eV": -0.328, "Ga_sv_GW and I_sv_GW at 900 eV": -0.355}}, {"distance_Å": 2.2, "all_electrons_eV": -2.294, "VASP_eV": {"Ga and I at 400 eV": -2.257, "Ga_d and I at 400 eV": -2.289, "Ga_sv_GW and I_sv_GW at 900 eV": -2.299}}]}, "run_times": ["a free atom's levels in PySCF, in r²SCAN and then Hartree–Fock, to choose its frozen core, 2 runs (1 atoms): 3 to 10 s each on 16 vCPUs (AMD EPYC).", "all-electron runs of a free atom in PySCF: a search of its configurations in r²SCAN, and then LDA, PBE0, ωB97M-V, Hartree–Fock, MP2 and CCSD(T), 2 runs (1 atoms): 23 to 57 s each on 16 vCPUs (AMD EPYC).", "all-electron runs of the pair at each distance in PySCF: a search of its configurations in r²SCAN, and then LDA, PBE0, ωB97M-V, Hartree–Fock, MP2 and CCSD(T) (2 atoms): 3,494 s on 32 vCPUs (Intel Xeon).", "a search of the pair's configurations, in all-electron Hartree–Fock in PySCF (2 atoms): 859 s on 16 vCPUs (AMD EPYC).", "all-electron r²SCAN single points without spin in PySCF, of the pair and its atoms (2 atoms): 85 s on 16 vCPUs (AMD EPYC)."]}